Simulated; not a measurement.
{"formula": "LiNbO3", "space_group": "R3c", "property": "a dopant's or impurity's charge states, levels and formation energy", "of": {"defect": "C on Li's site"}, "series": ["Guests on Li's site in LiNbO3 (R3c)", "C on Li's site in different crystals"], "results": {"r²SCAN": {"method": {"name": "r²SCAN supercell at one k-point, searched from several starting structures in PBEsol, corrected for its size, and set against HSE06's band edges", "program": "VASP 6.6.1 for the supercells and the alignment of the band edges, and our DFT code for the host's permittivities, gap in HSE06 and competing phases, with our own scripts for the search, the relaxations and the size correction", "known_error": "As it's run here, against 16 measured levels of s and p elements on a site (12 in Si or Ge), this method was 0.09 eV off on average, or 7% of the gap (34% at worst), where guessing mid-gap is 31% off. That passed our mark. It gave no value for 2 more. The tests of the method as it's run here weren't blind: the calculation, and our rules for which values count, were refined after results on those cases had been seen, though nothing was fitted to them. Formation energies were checked only for 8 interstitial 3d metals in Si, and were 0.43 eV (16%) from measured ones on average, and mostly too low.", "formation_energies": "They are VASP's, and aren't shifted to our DFT code's, since no repeat in that code gave one. Only one of the host's elements is set by our DFT code's formation energy of the host. VASP's PAW files here are lighter, and on 247 binary compounds such files' formation energies differed from our DFT code's by 2% on average, but by up to 0.6 eV an ion in oxides."}, "values": {"stable_charges": null, "transition_levels": null, "formation_energy_with_fermi_level_at_valence_band_top_eV": null, "formation_energy_with_fermi_level_in_mid_gap_eV": null}}, "HSE06": {"method": {"name": "HSE06 supercell at one k-point, with the atoms relaxed from where r²SCAN left them after a search in PBEsol, and corrected for its size", "program": "Our DFT code, after the semilocal runs in VASP 6.6.1, with our own scripts for the search, the relaxations and the size correction", "known_error": "As it's run here, against 18 measured levels of s and p elements on a site (13 in Si or Ge), this method was 0.08 eV off on average, or 9% of the gap (36% at worst), and mostly too high, where guessing mid-gap is 32% off. That passed our mark. The tests of the method as it's run here weren't blind: the calculation, and our rules for which values count, were refined after results on those cases had been seen, though nothing was fitted to them."}, "values": {"stable_charges": null, "transition_levels": null}}, "DD-RSH-CAM": {"method": {"name": "DD-RSH-CAM supercell at one k-point, with the atoms relaxed from where r²SCAN left them after a search in PBEsol, and corrected for its size", "program": "Our DFT code, after the semilocal runs in VASP 6.6.1, with our own scripts for the search, the relaxations and the size correction", "known_error": "As it's run here, against 16 measured levels of s and p elements on a site (13 in Si or Ge), this method was 0.10 eV off on average, or 10% of the gap (42% at worst), and mostly too high, where guessing mid-gap is 31% off. That passed our mark. It gave no value for 2 more. The tests of the method as it's run here weren't blind: the calculation, and our rules for which values count, were refined after results on those cases had been seen, though nothing was fitted to them."}, "values": {"stable_charges": null, "transition_levels": null}}}, "explaining_quantities": {"about": "These are for the first supercell, and the charges that came out stable, except those whose energy is only an estimate. Each functional relaxes from the last one's structure, and stops once it's predicted to gain under 8 meV more (16 in r²SCAN, after its first step), so distances may be a few hundredths of an Å off its own minimum, or still the last one's. One k-point can split bonds that should be equal, by as much as 6% for a soft centre in a narrow gap, and so a splitting of that size doesn't show a real distortion. A guest's move off its site may be false too. Orbitals are Kohn–Sham ones at the supercell's one k-point, which misses the band edges, and count from that functional's own valence-band top with no correction for the cell's charge, so they aren't transition levels. The nearest atoms needn't all be bonded.", "host_band_edges_on_r²SCAN's_structure_with_the_mean_potentials_aligned": {"r²SCAN": {"valence_band_top_eV": 0.0, "conduction_band_bottom_eV": 3.94}, "HSE06": {"valence_band_top_eV": -0.71, "conduction_band_bottom_eV": 4.32}}, "r²SCAN": {"moments_and_shares": "within VASP's atomic spheres", "nearest_atoms_of_the_replaced_atom_Å": {"O": [2.03, 2.03, 2.03, 2.23, 2.23, 2.23]}, "by_charge": {"+3": {"is_settled": false, "nearest_atoms_Å": {"O": [1.3, 1.3, 1.3, 2.91, 2.91, 2.92]}, "guest_off_its_site_Å": 0.7, "largest_move_of_a_host_atom_Å": 0.59, "the_cell's_moment_μB": 0, "highest_filled_orbital": {"eV": 0.03, "percent_on_the_guest": 0}, "lowest_empty_orbital": {"eV": 3.66, "percent_on_the_guest": 2}}, "+1": {"is_settled": false, "nearest_atoms_Å": {"O": [1.41, 1.41, 1.41, 2.67, 2.67], "Nb": [2.32]}, "guest_off_its_site_Å": 1.99, "largest_move_of_a_host_atom_Å": 1.31, "the_cell's_moment_μB": 0, "highest_filled_orbital": {"eV": 1.83, "percent_on_the_guest": 19}, "lowest_empty_orbital": {"eV": 3.78, "percent_on_the_guest": 0}}}}, "HSE06": {"moments_and_shares": "Hirshfeld's and Voronoi's, in our DFT code", "nearest_atoms_of_the_replaced_atom_Å": {"O": [2.06, 2.06, 2.06, 2.24, 2.25, 2.25]}, "by_charge": {"+3": {"is_settled": false, "nearest_atoms_Å": {"O": [1.29, 1.29, 1.29, 2.92, 2.92, 2.92]}, "guest_off_its_site_Å": 0.68, "largest_move_of_a_host_atom_Å": 0.65, "the_cell's_moment_μB": 0, "highest_filled_orbital": {"eV": 0.04, "percent_on_the_guest": 0}, "lowest_empty_orbital": {"eV": 4.99, "percent_on_the_guest": 2}}, "+1": {"is_settled": false, "nearest_atoms_Å": {"O": [1.4, 1.4, 1.4, 2.68, 2.68], "Nb": [2.33]}, "guest_off_its_site_Å": 2.0, "largest_move_of_a_host_atom_Å": 1.28, "the_cell's_moment_μB": 0, "highest_filled_orbital": {"eV": 2.17, "percent_on_the_guest": 29}, "lowest_empty_orbital": {"eV": 5.11, "percent_on_the_guest": 0}}}}, "DD-RSH-CAM": {"moments_and_shares": "Hirshfeld's and Voronoi's, in our DFT code", "nearest_atoms_of_the_replaced_atom_Å": {"O": [2.08, 2.08, 2.08, 2.25, 2.26, 2.26]}, "by_charge": {"+3": {"is_settled": false, "nearest_atoms_Å": {"O": [1.29, 1.29, 1.29, 2.91, 2.92, 2.92]}, "guest_off_its_site_Å": 0.67, "largest_move_of_a_host_atom_Å": 0.68, "the_cell's_moment_μB": 0, "highest_filled_orbital": {"eV": 0.02, "percent_on_the_guest": 0}, "lowest_empty_orbital": {"eV": 6.05, "percent_on_the_guest": 1}}, "+2": {"is_settled": false, "nearest_atoms_Å": {"O": [1.28, 1.28, 1.29, 2.91, 2.92]}, "guest_off_its_site_Å": 0.65, "largest_move_of_a_host_atom_Å": 0.75, "the_cell's_moment_μB": 1, "moment_on_the_guest_μB": 0.01, "highest_filled_orbital": {"eV": 3.63, "percent_on_the_guest": 1}, "lowest_empty_orbital": {"eV": 6.09, "percent_on_the_guest": 2}}, "+1": {"is_settled": false, "nearest_atoms_Å": {"O": [1.39, 1.39, 1.39, 2.7, 2.7], "Nb": [2.31]}, "guest_off_its_site_Å": 2.0, "largest_move_of_a_host_atom_Å": 1.26, "the_cell's_moment_μB": 0, "highest_filled_orbital": {"eV": 2.43, "percent_on_the_guest": 30}, "lowest_empty_orbital": {"eV": 6.19, "percent_on_the_guest": 0}}}}}, "structure": {"host": {"relaxed_in": "r²SCAN", "relaxed_by": "our DFT code", "cell": {"a": 5.138, "c": 13.884}, "sites": [["Li", "6a", 0, 0, 0], ["Nb", "6a", 0, 0, 0.2181], ["O", "18b", 0.0448, 0.3435, 0.2812]], "starting_structure": "a measured one from the Crystallography Open Database"}, "defect_in_r²SCAN": {"supercell_vectors_Å": [[-5.138, -8.899, 0.0], [-10.275, 0.0, 0.0], [-5.138, -2.966, -9.256]], "the_16_nearest_atoms_from_the_guest_by_charge_Å": {"+3, not settled": [["O", -0.63, 1.13, -0.01], ["O", -0.67, -1.11, -0.01], ["O", 1.3, -0.02, -0.02], ["O", 0.93, 1.34, 2.41], ["O", 0.71, -1.47, 2.41], ["O", -1.63, 0.13, 2.42], ["O", 0.7, 1.54, -2.4], ["O", -1.68, -0.18, -2.41], ["O", 0.99, -1.37, -2.41], ["O", -3.22, 0.09, -0.04], ["O", 1.53, -2.83, -0.05], ["O", 1.68, 2.75, -0.03], ["Nb", -2.72, -1.41, -1.07], ["Nb", 2.58, -1.65, -1.07], ["Nb", 0.14, 3.07, -1.07], ["Nb", 0.07, -2.95, 1.46]], "+1, not settled": [["O", 0.55, -1.22, -0.44], ["O", -1.33, 0.14, -0.45], ["O", 0.78, 1.08, -0.44], ["Nb", 0.0, 0.01, 2.32], ["O", -1.05, -1.53, 1.92], ["O", 1.85, -0.15, 1.92], ["O", -0.81, 1.68, 1.93], ["Li", -0.01, 2.83, 0.38], ["Li", -2.45, -1.43, 0.37], ["Li", 2.47, -1.4, 0.38], ["Nb", -0.03, -2.9, -1.31], ["Nb", -2.5, 1.49, -1.31], ["Nb", 2.53, 1.42, -1.32], ["O", -0.94, -1.72, -2.77], ["O", -1.03, 1.67, -2.78], ["O", 1.97, 0.05, -2.77]]}}}, "notes": {"on all the methods": ["Charges from +3 to +1 were calculated, in a supercell of 80 atoms whose images lie 10.3 Å apart. There, at one mean-value k-point, away from Γ, VASP relaxed 15 defect structures with PBEsol, and then, with r²SCAN, the best at each charge that the defect held. A relaxation stops, often at its first step in the second functional, once it is predicted to gain under 4 meV more in the first or 8 meV in the second (16 after its first step), and that gain is counted. One that runs out of steps may have up to 50 meV left. The size correction (after Kumagai and Oba) uses a static permittivity of 24 to 40 by axis.", "At a charge of +3 and +2 at least one starting structure didn't settle, or moved atoms too far out for this cell, and is left out.", "At a charge of +1 it has moved so far that it is really an interstitial beside a vacancy.", "Only the nearest neighbours are listed, so longer bonds may be left out.", "Every value leaves out spin–orbit coupling, which in r²SCAN narrows the host's gap by 0.04 eV (1%).", "The host was relaxed with its symmetry kept. On a coarser k-mesh that both codes took, VASP's gap with the supercell's PAW files differs from our DFT code's in HSE06 by −0.108 eV (−2.2%), and in DD-RSH-CAM by −0.125 eV (−2.1%). The conduction-band bottom is set by our DFT code's gap, so depths below it from VASP's cells would change by as much against VASP's own.", "DD-RSH-CAM's share of exact exchange comes from the electronic permittivity in r²SCAN, and wasn't made self-consistent. Fitted to the screening in the random-phase approximation on r²SCAN's bands, its inverse range is 1.40 Å⁻¹.", "The search can miss a lower structure. In the quickest 59 settled defects of a random sample, twelve further random starting structures at each charge that they held lowered the least energy at some Fermi level by over 0.1 eV in 8, in r²SCAN's first supercell, and by up to 1.3 eV (26% of that gap). This record's search had no such random structures.", "To scale any error here, 0.1 eV is 2% of this crystal's gap in HSE06. The tests and other runs of ours that the methods' notes cite mostly used earlier builds of the programs."], "on r²SCAN": ["The band edges are HSE06's, by our DFT code, 5.0 eV apart, with the top placed by VASP. Aligned by the mean electrostatic potential, HSE06's valence-band top lies 0.71 eV below r²SCAN's, and its conduction-band bottom 0.38 eV above r²SCAN's, whose gap is 3.94 eV with the supercell's settings. Unless it is said below, a deep level stays put while those edges move, so its depth changes by that edge's shift.", "The defect's levels aren't settled, since at a charge of +2 a rearrangement reached the far half of the cell. Started from the same rearrangement, the perfect supercell gains nothing that matters in PBEsol, so the rearrangement is the defect's own, and reaches too far for this cell.", "The study goes on without counting those runs of the defect, so none of the numbers below is settled. As the Fermi level rises through the gap, the defect's charge goes from +3 to +1, then 0. (+3/+1) lies 4.06 eV above the valence-band top and 0.97 eV below the conduction-band bottom. It takes more than one electron at once (negative U), and there the charge +2 lies 0.12 eV higher with its electron self-trapped (and its self-interaction taken out). (+1/0) isn't settled: at a charge of 0, its electron might trap itself in so polar a crystal, and no distortion that would trap it was calculated. It isn't known whether the defect can turn negative.", "At a charge of +3, it has 3 O at 1.30 Å, where Li had 6 O at 2.05 to 2.24 Å (of which 3 O are now 2.92 Å away), and lies 0.7 Å off the site. At a charge of +1, it has 3 O at 1.41 Å, where Li had 6 O at 2.05 to 2.24 Å (of which 3 O are now 3.40 Å away), and lies 2.0 Å off the site, and one Nb atom has moved 1.3 Å away from the defect's site.", "Formation energy, not settled: 0.01 eV with the Fermi level in mid-gap (−7.54 eV at the valence-band top and 5.60 eV or less at the conduction-band bottom), under the conditions of growth that favour the defect most, with chemical potentials, counted from the elements at 0 K, of 0.00 eV for C and −2.66 eV for Li, in equilibrium with elemental C, solid Li₂CO₃ from the Materials Project and solid LiNb₃O₈ from the Materials Project. Where the energy is below zero, the defect would form until it had moved the Fermi level.", "At a charge of +2 the defect can capture a hole from the valence-band top, which frees 4.18 eV. Its luminescence isn't settled, since its levels aren't, so these numbers are only for information. The atoms then move, by 2.0 amu^½ Å in mass-weighted distance, and give 0.92 eV to phonons, so the emission peaks at 3.27 eV. Of that relaxation, 0.47 eV is the correction for the cell's size, mostly for the ions' polarisation beyond it. The motion and its forces are only those within the cell. By the forces that set off that motion, the phonons' mean energy is 87 meV, and so the Huang–Rhys factor is 11. That makes the band 0.66 eV wide at half its height in the cold, and 0.69 eV at 300 K. The two states' parabolas cross 2.9 eV up, which is the classical barrier to capture without light. Any error in HSE06's gap passes into these energies. This capture is at the level (+3/+2), 4.18 eV above the valence-band top and 0.85 eV below the conduction-band bottom. That isn't among the levels above, since the state at a charge of +2 misses being stable by 0.12 eV where it comes nearest. In that state the electron traps itself. 67% of its orbital is on one Nb. The Nb's 6 bonds to O, of 1.88 to 2.32 Å, change by between −0.06 and +0.11 Å.", "These further numbers aren't settled. Another state at a charge of +2 isn't counted, since a rearrangement reached the far half of the cell. If it is counted, then by r²SCAN's own states, at +3, +2 and +1, without the trapped one, (+3/+2) lies 1.02 eV below the conduction-band bottom, and (+2/+1) lies 0.92 eV below the conduction-band bottom. With a calculated band mass of 1.1 free-electron masses, a hydrogen-like model would bind the electron at a charge of 0 by roughly 0.013 eV.", "The chemical potentials rest on energies at 0 K in r²SCAN, by our DFT code, of the elements, the host and any competing phases, each relaxed within its symmetry and searched for lower magnetic states in small cells. Those phases were picked from lists of known and predicted crystals by earlier calculations and learned potentials' estimates, so one may have been missed. Unmeasured cells that seem to be only the host with a little of the guest weren't counted."], "on HSE06": ["The defect's levels aren't settled, since at a charge of +2 a rearrangement reached the far half of the cell. Started from the same rearrangement, the perfect supercell gains nothing that matters in PBEsol, so the rearrangement is the defect's own, and reaches too far for this cell. The study goes on without counting those runs of the defect, so none of the numbers below is settled.", "Our DFT code then relaxed the perfect cell and five of the defect's structures in HSE06, on the same lattice. The perfect cell's atoms moved by up to 0.06 Å, which gained 0.96 eV, and the defect's structures were given the same moves beforehand. The valence-band top and the gap of 5.13 eV are HSE06's by our DFT code for the crystal's own cell, whose atoms were relaxed likewise, but on a k-mesh and with its symmetry kept. That widened the gap by 0.10 eV.", "At each structure's end our DFT code searched for a lower electronic state, with the net spin free. The atoms were held in that search, so it can miss a state that is lower only once they have moved. For the states that count it found none more than 0.03 eV lower.", "As the Fermi level rises through the gap, the defect's charge goes from +3 to +1, then 0. (+3/+1) lies 4.23 eV above the valence-band top and 0.90 eV below the conduction-band bottom. It takes more than one electron at once (negative U), and there the charge +2 lies 0.11 eV higher. (+1/0) isn't settled: at a charge of 0, its electron might trap itself in so polar a crystal, and no distortion that would trap it was calculated. It isn't known whether the defect can turn negative.", "Counting from the valence-band top, the study from r²SCAN's energies, in HSE06's gap of 5.03 eV on r²SCAN's structure, has (+3/+1) at 4.06 eV; (+1/0) not settled.", "At a charge of +3, it has 3 O at 1.29 Å, where Li had 6 O at 2.09 to 2.26 Å (of which 3 O are now 2.94 Å away), and lies 0.7 Å off the site. At a charge of +1, it has 3 O at 1.40 Å, where Li had 6 O at 2.09 to 2.26 Å (of which 3 O are now 3.42 Å away), and lies 2.0 Å off the site, and one Nb atom has moved 1.3 Å away from the defect's site.", "The defect's own relaxation in HSE06 gained 0.34 eV at +3, 0.39 eV at +2 and 0.08 eV at +1.", "At a charge of +1 the defect can capture a hole from the valence-band top, which frees 4.11 eV. Its luminescence isn't settled, since its levels aren't, so these numbers are only for information. The atoms then rearrange, by 17.0 amu^½ Å in mass-weighted distance, and give 2.20 eV to phonons, so the emission peaks at 1.92 eV. Of that relaxation, 0.38 eV is the correction for the cell's size, mostly for the ions' polarisation beyond it. The motion and its forces are only those within the cell. An atom moves by 1.5 Å or more, even to the nearest copy of the final structure. By the forces that set off that motion, the phonons' mean energy is 80 meV, and so the Huang–Rhys factor is 28. That makes the band 0.98 eV wide at half its height in the cold, and 1.03 eV at 300 K. The two states' parabolas cross 0.42 eV up, which is the classical barrier to capture without light. Any error in HSE06's gap passes into these energies. This capture is at the level (+2/+1), 4.11 eV above the valence-band top and 1.02 eV below the conduction-band bottom. That isn't among the levels above, since the state at a charge of +2 misses being stable by 0.11 eV where it comes nearest. In that state, with one unpaired electron and 69% of the atoms' spin on one Nb, it has 3 O at 1.29 Å, where Li had 6 O at 2.09 to 2.26 Å (of which 3 O are now 2.89 to 2.96 Å away), and lies 0.7 Å off the site, and 3 O atoms have moved 0.6 to 0.7 Å towards the defect's site.", "These further numbers aren't settled. Another state at a charge of +2 isn't counted, since a rearrangement reached the far half of the cell before the hybrid's own relaxation. If it is counted, then by HSE06's own states, at +3, +2 and +1, (+3/+2) lies 1.20 eV below the conduction-band bottom, and (+2/+1) lies 0.61 eV below the conduction-band bottom."], "on DD-RSH-CAM": ["The defect's levels aren't settled, since at a charge of +2 a rearrangement reached the far half of the cell. Started from the same rearrangement, the perfect supercell gains nothing that matters in PBEsol, so the rearrangement is the defect's own, and reaches too far for this cell. The study goes on without counting those runs of the defect, so none of the numbers below is settled.", "Our DFT code then relaxed the perfect cell and five of the defect's structures in DD-RSH-CAM, on the same lattice. The perfect cell's atoms moved by up to 0.08 Å, which gained 1.75 eV, and the defect's structures were given the same moves beforehand. The valence-band top and the gap of 6.19 eV are DD-RSH-CAM's by our DFT code for the crystal's own cell, whose atoms were relaxed likewise, but on a k-mesh and with its symmetry kept. That widened the gap by 0.16 eV. DD-RSH-CAM's share of exact exchange falls from 100% at short range to 20% at long range, which is the inverse of the crystal's electronic permittivity, and is half way between at 0.3 Å. Where a band edge is made of d levels whose shell isn't full, DD-RSH-CAM's gap can be far too wide: by 1 to 3 eV in the monoxides from MnO to NiO (Liu et al., 2020, J. Phys.: Condens. Matter 32, 015502). In our tests it is 0.7 eV too wide in TiO₂, whose shell is empty, and in LiCoO₂, whose cobalt has no moment, it is 6.5 eV where HSE06 gives 4.2.", "At each structure's end our DFT code searched for a lower electronic state, with the net spin free. The atoms were held in that search, so it can miss a state that is lower only once they have moved. For the states that count it found none more than 0.03 eV lower.", "As the Fermi level rises through the gap, the defect's charge goes from +3 to +2, then +1, then 0. (+3/+2) lies 4.90 eV above the valence-band top and 1.30 eV below the conduction-band bottom. (+2/+1) lies 5.01 eV above the valence-band top and 1.18 eV below the conduction-band bottom. (+1/0) isn't settled: at a charge of 0, its electron might trap itself in so polar a crystal, and no distortion that would trap it was calculated. It isn't known whether the defect can turn negative.", "Counting from the valence-band top, the study from r²SCAN's energies, in HSE06's gap of 5.0 eV, has (+3/+1) at 4.06 eV; (+1/0) not settled. That puts (+3/+1) 0.97 eV below HSE06's conduction-band bottom.", "At a charge of +3, it has 3 O at 1.29 Å, where Li had 6 O at 2.10 to 2.27 Å (of which 3 O are now 2.95 Å away), and lies 0.7 Å off the site. At a charge of +2, with one unpaired electron and 73% of the atoms' spin on one Nb, it has 3 O at 1.28 Å, where Li had 6 O at 2.10 to 2.27 Å (of which 3 O are now 2.90 to 2.98 Å away), and lies 0.7 Å off the site, and 3 O atoms have moved 0.6 to 0.7 Å towards the defect's site. At a charge of +1, it has 3 O at 1.39 Å, where Li had 6 O at 2.10 to 2.27 Å (of which 3 O are now 3.43 Å away), and lies 2.0 Å off the site, and one Nb atom has moved 1.3 Å away from the defect's site.", "The defect's own relaxation in DD-RSH-CAM gained 0.78 eV at +3, 1.11 eV at +2 and 0.18 eV at +1.", "At a charge of +2 the defect can capture a hole from the valence-band top, which frees 4.90 eV. Its luminescence isn't settled, since its levels aren't, so these numbers are only for information. The atoms then move, by 2.2 amu^½ Å in mass-weighted distance, and give 1.14 eV to phonons, so the emission peaks at 3.76 eV. Of that relaxation, 0.36 eV is the correction for the cell's size, mostly for the ions' polarisation beyond it. The motion and its forces are only those within the cell. By the forces that set off that motion, the phonons' mean energy is 92 meV, and so the Huang–Rhys factor is 12. That makes the band 0.76 eV wide at half its height in the cold, and 0.79 eV at 300 K. The two states' parabolas cross 3.1 eV up, which is the classical barrier to capture without light. Any error in DD-RSH-CAM's gap passes into these energies.", "These further numbers aren't settled. Another state at a charge of +2 isn't counted, since a rearrangement reached the far half of the cell before the hybrid's own relaxation. If it is counted, then by DD-RSH-CAM's own states, at +3, +2 and +1, (+3/+2) lies 1.91 eV below the conduction-band bottom, and (+2/+1) lies 0.58 eV below the conduction-band bottom."]}, "run_times": ["HSE06 single point, with a search for lower states, in our DFT code, 2 runs (80 atoms): 359 to 920 s each on 8 vCPUs (AMD EPYC, Intel Xeon).", "HSE06 relaxation, with a search for lower states, in our DFT code, 7 runs (80 atoms): 281 to 1,807 s each on 8 vCPUs (AMD EPYC, Intel Xeon).", "HSE06 band edges of the host in our DFT code (10 atoms): 14 s on 16 vCPUs (AMD EPYC).", "HSE06 relaxation of the host's own cell in our DFT code (10 atoms): 31 s on 8 vCPUs (AMD EPYC).", "HSE06 band edges of the host in our DFT code (10 atoms): 104 s on 8 vCPUs (Intel Xeon).", "DD-RSH-CAM single point, with a search for lower states, in our DFT code, 2 runs (80 atoms): 384 to 526 s each on 8 vCPUs (AMD EPYC, Intel Xeon).", "DD-RSH-CAM relaxation, with a search for lower states, in our DFT code, 6 runs (80 atoms): 386 to 3,409 s each on 8 vCPUs (AMD EPYC, Intel Xeon).", "DD-RSH-CAM band edges of the host in our DFT code (10 atoms): 30 s on 16 vCPUs (AMD EPYC).", "DD-RSH-CAM relaxation of the host's own cell in our DFT code (10 atoms): 57 s on 8 vCPUs (AMD EPYC).", "DD-RSH-CAM band edges of the host in our DFT code (10 atoms): 84 s on 8 vCPUs (Intel Xeon)."]}